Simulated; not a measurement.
{"formula": "SrCuIrO6", "space_group": "C2", "property": "dielectric response", "method": {"name": "r²SCAN finite displacements for the vibrations and the Born charges, by forces and Berry phases, and HSE06 perturbation theory for the electronic permittivity, at 0 K, in its magnetic order and averaged over that order's domains", "program": "dft", "known_error": "In our tests of this method on magnetic insulators in which HSE06 gave a value, most of them with a U, the electronic permittivity was typically 5% from the measured one (12 crystals, whose mean errors reached 10%), and the static one typically 7% (15, many measured at room temperature, whose mean errors reached 21%), but no tested crystal had a moment on a 4d or 5d metal."}, "notes": ["Perturbation theory here doesn't take r²SCAN with spin, so the electronic permittivity is HSE06's, on the same structure.", "The indices and the reflectance, at normal incidence, hold well below the gap and above the vibrations, and the polarisability is by Clausius and Mossotti's relation. A single permittivity is a mean over directions, and the single index and the reflectance follow from the mean electronic permittivity. The principal indices are listed lowest first, and the birefringence is their spread.", "Tensors have x along a and y in the plane of a and b, and a Born tensor is that of the atom at its site's listed position, with a row for each direction of the field. An element's sites are numbered in the structure's order.", "The listed frequencies are harmonic, at Γ and transverse, with each degenerate set given once. Stability away from Γ wasn't calculated.", "The static permittivity is for a cell that keeps its shape, so it leaves out any part from a piezoelectric strain.", "The values leave out spin–orbit coupling.", "The remaining notes are on the crystal's structure and ground state.", "r²SCAN binds monovalent Cu in oxides too weakly against divalent Cu and the metal, by about 0.1 eV for each Cu atom in our test against measurement. So it makes Cu₂O unstable against CuO and Cu, though the real one is stable.", "The magnetic orders were compared without spin–orbit coupling, which is strong on Ir, and can change which is lowest.", "r²SCAN can choose the wrong magnetic order, or give one to a crystal that really has none."], "caution": "Some of these results are doubtful; see the notes after them.", "structure": {"cell": {"a": 5.431, "b": 8.54, "c": 5.273, "beta": 94.79}, "sites": [["Sr", "2a", 0, 0, 0], ["Cu", "2b", 0, 0.6964, 0.5], ["Ir", "2b", 0, 0.3525, 0.5], ["O", "4c", 0.123, 0.5351, 0.6957], ["O", "4c", 0.158, 0.2349, 0.7426], ["O", "4c", 0.1948, 0.8456, 0.673]], "relaxed_in": "r²SCAN", "starting_structure": "a calculated one from the Alexandria database"}, "values": {"static_permittivity": 12.6, "electronic_permittivity": 6.13, "ionic_permittivity": 6.44, "refractive_index": 2.48, "principal_refractive_indices": [1.976, 2.635, 2.747], "birefringence": 0.77, "reflectance_below_the_gap": 0.18, "electronic_polarisability_Å3_per_formula_unit": 18.4, "static_permittivity_tensor": [[14.3, 0, 0.6], [0, 13.4, 0], [0.6, 0, 10.0]], "electronic_permittivity_tensor": [[6.92, 0, 0.28], [0, 7.54, 0], [0.28, 0, 3.93]], "born_charges_e": [{"site": "Sr", "mean": 2.99, "tensor": [[2.72, 0, 0.22], [0, 2.51, 0], [0.15, 0, 3.74]]}, {"site": "Cu", "mean": 2.15, "tensor": [[2.55, 0, 0.42], [0, 3.48, 0], [0.1, 0, 0.44]]}, {"site": "Ir", "mean": 5.12, "tensor": [[6.26, 0, -1.15], [0, 5.46, 0], [0.08, 0, 3.63]]}, {"site": "O1", "mean": -1.94, "tensor": [[-1.39, 0.5, -0.33], [-0.06, -3.12, -0.43], [-0.57, -0.47, -1.32]]}, {"site": "O2", "mean": -1.39, "tensor": [[-1.33, 0.67, -0.75], [0.24, -1.47, 1.13], [-0.16, 0.57, -1.36]]}, {"site": "O3", "mean": -1.81, "tensor": [[-3.05, 0.02, 1.33], [-0.9, -1.13, -0.24], [0.57, -0.34, -1.23]]}], "infrared_active_frequencies_cm-1": [105, 111, 124, 149, 183, 210, 220, 236, 242, 255, 291, 303, 342, 363, 490, 525, 537, 557, 573, 602, 633, 658, 785, 795], "permittivity_that_each_adds": [1.36, 0.82, 0.49, 0.2, 0.06, 0.0, 0.36, 0.01, 0.42, 0.24, 0.27, 0.03, 0.36, 0.07, 0.05, 0.31, 0.14, 0.44, 0.11, 0.49, 0.05, 0.0, 0.12, 0.04], "other_optical_frequencies_cm-1": [], "highest_polar_longitudinal_frequency_cm-1": 818}, "ground_state": {"method": "r²SCAN", "program": "dft", "energy_above_hull_meV_per_atom": 83, "magnetic_order": "antiferromagnetic"}, "notes_on_the_results": {"notes": ["Of the 6.44 that the ions add to the mean permittivity, 1.36 comes from the vibration at 105 cm⁻¹ (kinetic energy 49% Sr and 41% O) and 0.82 from that at 111 cm⁻¹ (77% Sr and 11% Ir). The polar vibrations' mean frequency, weighted by what each adds and taken over inverse squares, is 156 cm⁻¹.", "The lowest optical vibration's kinetic energy is 49% Sr and 41% O, and the highest one's 98% O.", "Where the gap without exact exchange is narrow or closed, as it is here, HSE06's electronic permittivity can be far off.", "For comparison, the crystal was relaxed again and calculated wholly in PBEsol, with a U of 2.5 eV on Ir. Its volume there is 1.1% smaller. Its gap on the k-mesh is then 0.31 eV. That gives a mean electronic permittivity of 13.60 and a static one of 20.0, with the lowest vibration at 98 cm⁻¹. That relaxation, and any run in PBEsol with phonons or Berry phases, count in this record's times, but not in its values.", "The remaining notes are on the crystal's structure and ground state.", "Without a U, the gap in r²SCAN of a compound with moments on an open d shell can be several times too narrow."]}, "run_times": {"this_property": ["r²SCAN finite-difference Γ-point phonons with their ground state (18 atoms, 168 k-points, spin-polarised): 55 min on 16 vCPUs (Intel Xeon).", "r²SCAN single point with Berry-phase polarisation, 55 runs (18 atoms, 240 k-points, spin-polarised): 27 s to 3.2 min each on 16 vCPUs, summing to 74 min.", "HSE06 single point (18 atoms, 40 k-points, spin-polarised): 3.3 min on 16 vCPUs (Intel Xeon).", "HSE06 DFPT permittivity and Born charges with their ground state (18 atoms, 40 k-points, further k-points of its own for the field's response, spin-polarised): 14 min on 32 vCPUs (Intel Xeon).", "PBEsol+U single point, 10 runs (18 atoms, spin-polarised): from 19 s (24 k-points, light settings) to 67 s (56 k-points) on 4 vCPUs (Intel Xeon), summing to 6.3 min.", "PBEsol+U single point, 2 runs (18 atoms, spin-polarised): 20 s (168 k-points) and 58 s (192 k-points) on 16 vCPUs.", "PBEsol+U search for the lowest filling of the orbitals, 2 runs (18 atoms, 12 k-points, spin-polarised, light settings): 14 s each on 4 vCPUs (Intel Xeon).", "PBEsol+U relaxation (18 atoms, 96 k-points, spin-polarised, 7 steps): 63 s on 16 vCPUs (Intel Xeon).", "PBEsol+U single point with band energies, 3 runs (18 atoms, 168 k-points, spin-polarised): from 37 s (bands at 15 k-points) to 85 s (bands at 299 k-points) on 16 vCPUs (Intel Xeon), summing to 3.0 min.", "PBEsol+U DFPT Γ-point phonons, permittivity and Born charges with their ground state (18 atoms, 168 k-points, further k-points of its own for the field's response, spin-polarised): 10 min on 16 vCPUs (Intel Xeon).", "Together these used 47 vCPU-hours."]}}